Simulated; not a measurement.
{"formula": "Bi3O2Se3", "space_group": "I4/mmm", "property": "phonon spectrum", "method": {"name": "harmonic phonons by finite displacements in r²SCAN+rVV10", "program": "Our DFT code for the forces and phonopy 4.13 for the interpolation, with our own scripts for the force constants and sums", "known_error": "In our tests of r²SCAN, 11 of 136 crystals with a measured structure had an imaginary mode, and in 7 crystals whose lowest mode was at 20i to 73i cm⁻¹, VASP's lay within 9 cm⁻¹ of it."}, "notes": ["The force constants are from frozen waves at 4 distinct wavevectors, on a superlattice that is at least 8 Å across.", "The LO–TO splitting is from Born charges and ε∞ found by perturbation theory in our DFT code with r²SCAN.", "The zone's boundary is listed only where a wave doubles the cell.", "The dispersion's lines are in the reciprocal axes of the conventional cell, and run from Γ up to the wave that doubles the primitive cell. A point with * is interpolated, which is least sure for the lowest branches, and can make a real mode imaginary. At ζ = 0 the longitudinal modes have their shift for that direction. On a superlattice under 10 Å across, a low mode with * can be off by half or more, as one was in our test of HfVGe. A mode with * that lies below the lowest calculated one may be the interpolation's own error.", "A negative frequency is an imaginary one.", "Wavevectors q are in the reciprocal axes of the conventional cell.", "The vibrations are calculated without spin–orbit coupling, which can shift them with such heavy atoms.", "The remaining notes are on the crystal's structure and ground state.", "The ground state's two gaps alone don't show whether spin–orbit coupling has inverted the bands.", "Without spin–orbit coupling, the gap in r²SCAN+rVV10 of a compound of Pb, Bi or Po can be far wider than the real one, as it is in PbTe and Bi₂Te₃.", "With spin–orbit coupling a gap in r²SCAN+rVV10 is usually too narrow, unless the bands are inverted, so it needn't be nearer the real one than the gap without."], "caution": "Some of these results are doubtful; see the notes after them.", "values": {"has_imaginary_modes": true, "most_imaginary_frequency_cm-1": -10, "most_imaginary_at": "q = (0, 0, 1)", "highest_frequency_cm-1": 481, "optical_frequencies_at_gamma_cm-1": [-9, -9, 16, 16, 25, 25, 42, 50, 50, 50, 51, 51, 60, 60, 69, 69, 72, 73, 73, 85, 85, 86, 86, 91, 94, 94, 94, 110, 144, 145, 201, 219, 219, 220, 220, 223, 294, 350, 352, 381, 381, 381, 381, 426, 481], "frequencies_at_zone_boundary_cm-1": {"q = (0, 0, 1)": [-10, -10, 7, 7, 14, 14, 21, 25, 25, 28, 50, 50, 50, 50, 63, 63, 63, 65, 65, 67, 75, 75, 82, 82, 88, 88, 92, 94, 94, 102, 112, 145, 145, 219, 219, 220, 220, 223, 225, 294, 350, 352, 381, 381, 381, 381, 480, 481], "q = (1/2, 0, 1/2)": [50, 51, 52, 52, 58, 61, 62, 63, 63, 67, 69, 69, 70, 70, 88, 89, 89, 92, 92, 93, 103, 104, 106, 128, 129, 131, 132, 132, 141, 164, 164, 176, 176, 195, 195, 290, 319, 323, 326, 328, 332, 334, 334, 336, 357, 359, 362, 362], "q = (1/2, 1/2, 0)": [52, 53, 53, 53, 54, 54, 60, 60, 61, 61, 77, 78, 83, 88, 89, 89, 89, 98, 98, 103, 103, 104, 104, 106, 107, 116, 116, 126, 126, 150, 150, 158, 158, 196, 197, 204, 205, 231, 233, 291, 293, 293, 295, 295, 426, 427, 433, 434]}, "dispersion_cm-1": {"(ζ, 0, 0)": {"ζ = 0": [-9, -9, 0, 0, 0, 16, 20, 25, 25, 42, 50, 50, 51, 51, 51, 60, 61, 69, 72, 73, 73, 75, 85, 85, 86, 91, 94, 94, 94, 110, 138, 144, 145, 201, 219, 220, 220, 223, 294, 301, 350, 352, 381, 381, 381, 381, 426, 481], "ζ = 1/12*": [-12, 13, 19, 27, 28, 30, 32, 34, 37, 39, 43, 51, 51, 55, 63, 64, 71, 73, 76, 79, 79, 82, 86, 88, 89, 92, 95, 98, 100, 124, 137, 138, 151, 196, 222, 224, 225, 260, 293, 309, 349, 351, 379, 379, 380, 380, 413, 453], "ζ = 1/2*": [50, 51, 52, 52, 57, 61, 62, 63, 63, 67, 69, 69, 70, 71, 88, 89, 89, 92, 92, 93, 103, 104, 106, 128, 129, 131, 131, 133, 141, 163, 163, 175, 175, 195, 195, 290, 319, 323, 326, 328, 331, 334, 334, 336, 357, 359, 362, 362], "ζ = 1": [-10, -10, 7, 7, 14, 14, 21, 25, 25, 28, 50, 50, 50, 50, 63, 63, 63, 65, 65, 67, 75, 75, 82, 82, 88, 88, 92, 94, 94, 102, 112, 145, 145, 219, 219, 220, 220, 223, 225, 294, 350, 352, 381, 381, 381, 381, 480, 481]}, "(ζ, ζ, 0)": {"ζ = 0": [-9, -9, 0, 0, 0, 16, 20, 25, 25, 42, 50, 50, 51, 51, 51, 60, 61, 69, 72, 73, 73, 75, 85, 85, 86, 91, 94, 94, 94, 110, 138, 144, 145, 201, 219, 220, 220, 223, 294, 301, 350, 352, 381, 381, 381, 381, 426, 481], "ζ = 1/12*": [-13, 14, 24, 32, 32, 36, 39, 41, 42, 44, 46, 56, 61, 63, 64, 70, 74, 77, 80, 80, 80, 82, 90, 92, 93, 94, 99, 100, 103, 131, 136, 137, 157, 195, 218, 219, 220, 288, 293, 321, 348, 350, 373, 373, 383, 384, 403, 433], "ζ = 1/4*": [12, 21, 39, 41, 49, 55, 68, 69, 69, 71, 83, 88, 90, 92, 92, 93, 94, 96, 99, 99, 102, 104, 105, 108, 109, 113, 120, 126, 132, 133, 136, 155, 174, 194, 200, 219, 221, 290, 314, 314, 330, 330, 332, 335, 383, 387, 404, 408], "ζ = 1/2": [52, 53, 53, 53, 54, 54, 60, 60, 61, 61, 77, 78, 83, 88, 89, 89, 89, 98, 98, 103, 103, 104, 104, 106, 107, 116, 116, 126, 126, 150, 150, 158, 158, 196, 197, 204, 205, 231, 233, 291, 293, 293, 295, 295, 426, 427, 433, 434]}, "(0, 0, ζ)": {"ζ = 0": [-9, -9, 0, 0, 0, 16, 16, 25, 25, 42, 50, 50, 51, 51, 52, 60, 60, 69, 69, 72, 73, 73, 85, 85, 86, 86, 94, 94, 94, 100, 113, 145, 145, 219, 219, 220, 220, 223, 225, 294, 350, 352, 381, 381, 381, 381, 480, 481], "ζ = 1/2*": [-9, -9, 5, 5, 12, 15, 15, 25, 25, 36, 50, 50, 51, 51, 58, 61, 61, 67, 67, 70, 74, 74, 83, 83, 88, 88, 93, 94, 94, 101, 112, 145, 145, 219, 219, 220, 220, 223, 225, 294, 350, 352, 381, 381, 381, 381, 480, 481], "ζ = 1": [-10, -10, 7, 7, 14, 14, 21, 25, 25, 28, 50, 50, 50, 50, 63, 63, 63, 65, 65, 67, 75, 75, 82, 82, 88, 88, 92, 94, 94, 102, 112, 145, 145, 219, 219, 220, 220, 223, 225, 294, 350, 352, 381, 381, 381, 381, 480, 481]}}, "density_of_states": {"bin_width_cm-1": 25, "percent_of_modes": [2, 8, 15, 19, 12, 9, 4, 4, 2, 2, 1, 4, 4, 6, 3, 3, 3, 1, 0, 0], "percent_imaginary": 0.1}, "mean_frequency_cm-1": null, "zero_point_energy_meV_per_atom": null, "vibrational_entropy_J_per_K_mol_atoms": null, "isochoric_heat_capacity_J_per_K_mol_atoms": null}, "structure": {"cell": {"a": 4.017, "c": 44.73}, "sites": [["Bi", "4e", 0, 0, 0.0579], ["Bi", "4e", 0, 0, 0.2049], ["Bi", "4e", 0, 0, 0.3869], ["O", "8g", 0, 0.5, 0.0856], ["Se", "4e", 0, 0, 0.146], ["Se", "4e", 0, 0, 0.2825], ["Se", "4e", 0, 0, 0.4738]], "relaxed_in": "r²SCAN+rVV10", "starting_structure": "a calculated one, made by putting other elements into a structure from the Materials Project or the Crystallography Open Database and relaxing it with the learned potential PET-OMat"}, "ground_state": {"method": "r²SCAN+rVV10", "program": "our DFT code", "energy_above_hull_meV_per_atom": 39, "magnetic_order": "none"}, "notes_on_the_results": {"notes": ["There are imaginary modes at 2 of the 4 wavevectors that were calculated. The lowest calculated mode is 10i cm⁻¹ at the zone-boundary point q = (0, 0, 1). It has 81% of its kinetic energy on Bi and 16% on Se, and moves the atoms mostly perpendicular to c. Bi moves furthest. So the crystal would probably distort at 0 K, unless zero-point motion prevents it. Heat can make such a structure stable, which harmonic phonons can't show.", "The optical frequencies at Γ are without the shift of the longitudinal modes, which takes none above the highest.", "The sums over the modes don't count as values, since they need every mode to be real. With every imaginary mode taken as a real one of the same size, the sums over the zone give a mean frequency of 160 cm⁻¹, a zero-point energy of 29.7 meV per atom, and at 298 K an entropy of 38.7 and a heat capacity of 23.3 J/(K·mol of atoms). The lowest gap in the spectrum runs from 178 to 193 cm⁻¹."]}, "run_times": {"this_property": ["Our DFT code, r²SCAN+rVV10 single point, 46 runs: from 16 s (16 atoms, 200 k-points) to 4.4 min (32 atoms, 100 k-points) on 16 vCPUs, summing to 92 min.", "Our DFT code, r²SCAN DFPT permittivity and Born charges with their ground state (16 atoms, 121 k-points, 225-point k-mesh for the density and further k-points of its own for the field's response): 1.7 min on 16 vCPUs (AMD EPYC).", "phonopy, phonon spectrum and thermal properties from given force constants (16 atoms): 5 s on 4 vCPUs (AMD EPYC).", "phonopy, phonon density of states from given force constants (16 atoms): 3 s on 4 vCPUs (AMD EPYC).", "phonopy, phonon dispersion from given force constants (16 atoms): 2 s on 4 vCPUs (AMD EPYC).", "Together these used 25 vCPU-hours."]}}